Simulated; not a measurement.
{"property": "how strain changes a hop's barrier", "host": "4H-SiC", "formula": "SiC", "defect": "an interstitial F", "symbol": "F_i", "method": "Plane-wave PAW DFT, in a supercell of 160 sites with one k-point away from Γ, Gaussian smearing of 0.01 eV and no symmetry, at 0 K and without vibrations, dispersion or spin–orbit coupling. The starts are the lowest form and the highest saddle of the lowest path for long-range travel that a search with elastic bands had found in r²SCAN, without strain and with an older build. r²SCAN relaxed the atoms to 0.005 eV/Å without strain, and to 0.01 at each strain of the series. The saddle, to twice those forces, came from a minimum-mode search that tested its curvature and order once but not its ends, and was mostly followed by relaxations across that mode and our own Newton steps along it. HSE06 and PBEsol each moved the atoms again, without strain. Each method has its own lattice and elastic constants, and its cutoff's middle is 570 eV in r²SCAN, 510 eV in HSE06 and 510 eV in PBEsol. Each relaxed cell was searched for lower electronic states. A strained one starts from the unstrained structure and magnetic order, so another form may come lower under strain. Dipoles come from the stress less the perfect supercell's, averaged over the defect's own symmetry. Charged formation energies have Kumagai and Oba's correction, with r²SCAN's static permittivity and its slope in the strain. Their dipoles take the band edge's own slope, in place of the program's estimated offset. A barrier is a plain difference of energies.", "known_error": "This kind missed its check against measurements. The main methods missed five measured migration volumes, all small, by 93% of their mean size on average. Only one was in a host with a gap, germanium, where r²SCAN has the right sign but over twice the size. No saddle's anisotropy was checked. A migration volume can depend on the supercell's size, mostly in oxides and Ge. In r²SCAN a larger supercell changed 13 of 77 migration volumes by over 10% and 0.5 Å³, with a median of 19% among those. Ten of them were among the 32 in oxides, and two among the five in Ge.", "definitions": "Strain and stress are positive in tension. The conventional cell's a lies along x and its b in the plane of x and y, and tensors are listed as xx, yy, zz, yz, xz and xy. The elastic dipole is minus the formation energy's slope in the strain, with the atoms' chemical potentials fixed. The relaxation volume is that energy's slope in the pressure, where 1 Å³ is 6.24 meV/GPa. It's the crystal's change of volume at a fixed number of sites. An atom's listed neighbours are only its nearest, and may leave out bonds that are over about a tenth longer. A charged defect's values depend on where its electrons go, and have the Fermi level tied to the valence band's top unless they name the conduction band. Where a strain splits either edge, dipoles and slopes take its mean. The barrier is the saddle's energy over the lowest form's, which needn't lie beside it, and leaves out the defect's formation. The migration dipole is the saddle's less the mean over the lowest form's orientations, and a positive migration volume means that pressure raises the barrier. Under biaxial strain the crystal is a film on the named plane with a free face, and under uniaxial stress a bar along the named direction with free sides, both by linear elasticity. Slopes are for the printed orientation under each equivalent plane or direction. The series takes at each sign the one that lowers the energy most, as if the defect could turn, and does so for the form and the saddle separately, so it gives the easiest copy of this hop, which needn't be enough for long-range travel. The barrier's slopes hold only while a strain splits the lowest form's orientations by less than kT.", "notes": ["Another saddle on the path lay within 0.15 eV of this one, and could become the highest under strain.", "This charge needn't be the stable one at a given Fermi level.", "Without strain, one such path runs only within one plane, or any equivalent one, and the search found none as low that spreads further."], "host_crystal": {"space_group": "P6_3mc", "a_b_c_Å": {"r²SCAN": [3.078, 3.078, 10.077], "HSE06": [3.073, 3.073, 10.056], "PBEsol": [3.078, 3.078, 10.075]}, "volume_per_atom_Å3": {"r²SCAN": 10.33, "HSE06": 10.28, "PBEsol": 10.33}, "bulk_modulus_GPa": {"r²SCAN": 227, "HSE06": 232, "PBEsol": 222}, "elastic_constants_in_r²SCAN_GPa": {"C11": 525, "C12": 108, "C13": 51, "C33": 573, "C44": 172, "C66": 208}, "band_gap_eV": {"r²SCAN": 2.61, "HSE06": 3.15, "PBEsol": 2.12}, "gap_under_pressure_meV_per_GPa": {"r²SCAN": 2.3, "HSE06": 2.3, "PBEsol": 1.1}}, "lowest_form": {"charge": -1, "net_spin_μB": 0, "structure_in_r²SCAN": {"point_group_within_0.1_Å": "3m", "in_words": "One F lies between the sites, with 3 Si at 1.86 Å.", "nearest_atoms_Å": ["F 0.00 0.00 0.00", "Si 1.52 0.88 -0.63", "Si -1.52 0.88 -0.63", "Si 0.00 -1.75 -0.63"]}, "Bader_charges_and_volumes_in_r²SCAN": "F -0.98 e and 7.4 Å³; the perfect host's C -2.89 e and 16.5 Å³; the perfect host's Si +2.89 e and 4.2 Å³", "elastic_dipole_eV": {"r²SCAN": [11.2, 11.2, 16.0, 0.0, 0.0, 0.0], "HSE06": [11.2, 11.2, 15.9, 0.0, 0.0, 0.0], "PBEsol": [10.6, 10.6, 15.4, 0.0, 0.0, 0.0]}, "relaxation_volume_Å3": {"r²SCAN": 9.0, "HSE06": 8.8, "PBEsol": 8.8}, "relaxation_volume_with_the_Fermi_level_at_the_conduction_band_Å3": {"r²SCAN": 8.7, "HSE06": 8.5, "PBEsol": 8.6}}, "saddle": {"charge": -1, "net_spin_μB": 0, "structure_in_r²SCAN": {"point_group_within_0.1_Å": "m", "in_words": "One F lies between the sites, with 1 Si at 1.55 Å. One Si has 1 F at 1.55 Å and 3 C at 1.84 to 1.85 Å, and lies 0.62 Å from a site of Si, which in the perfect crystal has 4 neighbours at a mean 1.89 Å. One C lies between the sites, with 4 Si at 1.81 to 1.90 Å and 1 F at 2.04 Å. A site of C, which in the perfect crystal has 4 neighbours at a mean 1.89 Å, is empty, with 3 Si at 1.97 to 1.98 Å and 1 Si at 2.51 Å from its middle.", "nearest_atoms_Å": ["Si 0.00 -0.02 -1.91", "F -0.01 0.12 -0.36", "C 0.00 -0.06 1.68", "Si 0.01 -1.85 1.41", "Si -1.55 0.86 1.41", "Si 1.56 0.86 1.41", "C 1.59 -0.95 -2.05", "C -1.58 -0.95 -2.06", "C 0.01 1.82 -2.10", "Si 0.00 -0.05 3.58"]}, "Bader_charges_and_volumes_in_r²SCAN": "F -0.93 e and 9.9 Å³; Si +3.03 e and 3.5 Å³; C -2.77 e and 14.0 Å³", "elastic_dipole_eV": {"r²SCAN": [8.2, 9.6, 41.2, -1.2, 0.0, 0.0], "HSE06": [8.5, 10.0, 41.2, -1.4, 0.0, 0.0], "PBEsol": [7.7, 9.4, 38.3, -1.5, 0.0, 0.0]}, "relaxation_volume_Å3": {"r²SCAN": 14.0, "HSE06": 13.8, "PBEsol": 13.4}, "relaxation_volume_with_the_Fermi_level_at_the_conduction_band_Å3": {"r²SCAN": 13.6, "HSE06": 13.4, "PBEsol": 13.2}}, "hop": {"largest_moves_between_its_ends": "F by (-1.6, 0.0, 0.0) Å", "barrier_eV": {"r²SCAN": 2.36, "HSE06": 2.44, "PBEsol": 2.28}, "migration_dipole_eV": {"r²SCAN": [-3.0, -1.6, 25.3, -1.2, 0.0, 0.0], "HSE06": [-2.7, -1.2, 25.3, -1.4, 0.0, 0.0], "PBEsol": [-2.9, -1.1, 23.0, -1.5, 0.0, 0.0]}, "migration_volume_Å3": {"r²SCAN": 4.9, "HSE06": 5.0, "PBEsol": 4.6}, "slopes_of_the_barrier": {"meV_per_%_of_biaxial_strain": {"(0 0 1)": {"r²SCAN": 91, "HSE06": 89, "PBEsol": 89}}, "meV_per_%_of_strain_under_uniaxial_stress": {"[1 0 0]": {"r²SCAN": 45, "HSE06": 45, "PBEsol": 46}, "[1 1 0], [0 1 0]": {"r²SCAN": 32, "HSE06": 31, "PBEsol": 29}}}, "classical_rates_with_an_assumed_prefactor_of_1e13_per_s": {"at_400_°C": {"log10_of_hops_per_s": {"r²SCAN": -4.7, "HSE06": -5.2, "PBEsol": -4.1}, "factor_at_1_GPa_of_pressure": {"r²SCAN": 0.59, "HSE06": 0.58, "PBEsol": 0.61}, "range_of_the_methods_in_decades": 1.2}, "at_1000_°C": {"log10_of_hops_per_s": {"r²SCAN": 3.7, "HSE06": 3.4, "PBEsol": 4.0}, "factor_at_1_GPa_of_pressure": {"r²SCAN": 0.75, "HSE06": 0.75, "PBEsol": 0.77}, "range_of_the_methods_in_decades": 0.6}}}, "agreement_of_the_methods": "Each of the defect's volumes and slopes has 3 methods. Of the 8 that aren't close to zero, they agree on every sign, and their range is a median 3% of the largest size.", "series_in_r²SCAN": {"hydrostatic_pressure": {"volume_change_%": [-1.5, 0.0, 1.5], "pressure_GPa": [3.51, 0.0, -3.3], "lowest_form": {"mean_distance_from_F_to_its_3_nearest_Si_Å": [1.856, 1.863, 1.87]}, "saddle": {"mean_distance_from_F_to_its_1_nearest_Si_Å": [1.553, 1.555, 1.556]}, "barrier_eV": [2.466, 2.361, 2.256]}, "biaxial_strain_on_(0 0 1)": {"strain_%": [-2.0, -1.0, 0.0, 1.0, 2.0], "stress_GPa": [-13.58, -6.51, 0.0, 5.98, 11.45], "volume_change_per_unit_strain": 1.82, "lowest_form": {"mean_distance_from_F_to_its_3_nearest_Si_Å": [1.841, 1.852, 1.863, 1.874, 1.885]}, "saddle": {"mean_distance_from_F_to_its_1_nearest_Si_Å": [1.552, 1.553, 1.555, 1.557, 1.559]}, "barrier_eV": [2.155, 2.264, 2.361, 2.446, 2.518]}, "uniaxial_stress_along_[1 0 0]_unless_another_is_named": {"strain_%": [-1.0, 0.0, 1.0], "stress_GPa": [-5.12, 0.0, 4.86], "volume_change_per_unit_strain": 0.73, "lowest_form": {"mean_distance_from_F_to_its_3_nearest_Si_Å": [1.859, 1.863, 1.868]}, "saddle": {"direction": ["[1 0 0]", null, "[1 1 0]"], "mean_distance_from_F_to_its_1_nearest_Si_Å": [1.556, 1.555, 1.557]}, "barrier_eV": [2.311, 2.361, 2.388]}}, "run_times": ["r²SCAN relaxation and search for lower states of the perfect supercell, in the DFT code (160 atoms): 89 s on 8 vCPUs (AMD EPYC).", "r²SCAN relaxation and search for lower states, in the DFT code (161 atoms): 83 s on 8 vCPUs (AMD EPYC).", "r²SCAN relaxations and searches for lower states under strain of the perfect supercell, in the DFT code, 4 runs (160 atoms): 114 to 222 s each on 8 vCPUs (AMD EPYC).", "r²SCAN relaxations and searches for lower states under strain, in the DFT code (161 atoms): 448 s on 8 vCPUs (AMD EPYC).", "r²SCAN saddle search and search for lower states, in the DFT code (161 atoms): 305 s on 8 vCPUs (AMD EPYC).", "r²SCAN saddle searches and searches for lower states under strain, in the DFT code (161 atoms): 516 s on 8 vCPUs (AMD EPYC).", "HSE06 relaxation and search for lower states of the perfect supercell, in the DFT code (160 atoms): 21 s on one H100.", "HSE06 relaxation and search for lower states, in the DFT code (161 atoms): 25 s on one H200.", "HSE06 saddle search and search for lower states, in the DFT code (161 atoms): 22 s on one H200.", "PBEsol relaxation and search for lower states of the perfect supercell, in the DFT code (160 atoms): 37 s on 8 vCPUs (AMD EPYC).", "PBEsol relaxation and search for lower states, in the DFT code (161 atoms): 43 s on 8 vCPUs (AMD EPYC).", "PBEsol saddle search and search for lower states, in the DFT code (161 atoms): 46 s on 8 vCPUs (AMD EPYC)."]}